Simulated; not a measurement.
{"formula": "Zn3MoN4", "space_group": "Pmn2_1", "property": "surface energy and band edges", "of": {"face": "(0 0 1)", "terminations": ["3 N, with Zn3Mo at 0.62 Å beneath it as cut", "N, with Zn3Mo at 1.85 Å beneath it as cut"]}, "method": {"name": "r²SCAN on a slab, with HSE06 for the band edges that are marked so", "program": "dft", "known_error": "In our tests on ten faces, ionisation energies were on average 0.4 eV off in HSE06 and 0.8 in r²SCAN, and up to 1.1 and 1.7 too low (MgO), and seven faces' affinities 0.3 and 0.4 eV off on average, and up to 0.9 and 1.2; the surface energy is untested."}, "notes": ["The band edges are the crystal's own, and leave out the face's states in the gap, which either side may hold.", "The cut parts a slightly buckled plane of atoms, and a face that ends in the whole plane can have very different values.", "The cut breaks 16.4 Zn–N (2.03 to 2.06 Å) bonds per nm², for the two new faces together.", "The slab's two sides differ, so its energy and stress are their means, and any pair of numbers is in the order of the terminations.", "The slab is bare and stoichiometric. A learned potential (PET-OMat) chose its cut and starting positions, from which r²SCAN relaxed it, with its middle held. A reconstruction may have been missed.", "The remaining notes are on the crystal's structure and ground state.", "The gap in r²SCAN is typically 20 to 30% too narrow, by our tests."], "structure": {"cell": {"a": 6.499, "b": 5.622, "c": 5.297}, "sites": [["Zn", "2a", 0, 0.1669, 0], ["Zn", "4b", 0.2486, 0.3323, 0.4989], ["Mo", "2a", 0, 0.8299, 0.5001], ["N", "2a", 0, 0.1429, 0.6163], ["N", "2a", 0, 0.8289, 0.1505], ["N", "4b", 0.2368, 0.6735, 0.6158]], "relaxed_in": "r²SCAN", "starting_structure": "a calculated one from the Materials Project", "slab": {"atoms": 48, "thickness_A": 15.9, "surface_cell": {"a": 5.62, "b": 6.5, "gamma": 90.0}}}, "values": {"mean_surface_energy_J_per_m2": 1.39, "ionisation_energy_eV": [6.55, 7.29], "electron_affinity_eV": [4.1, 4.84], "ionisation_energy_hse06_eV": [7.05, 7.75], "electron_affinity_hse06_eV": [3.77, 4.47], "filled_surface_states_above_valence_top_eV": 0.4, "empty_surface_states_below_conduction_bottom_eV": 0.29, "mean_tensile_surface_stress_averaged_over_directions_N_per_m": -1.9, "outer_atoms_move_out_from_slab_middle_A": [{"N": -0.05}, {"N": -0.13}]}, "ground_state": {"method": "r²SCAN", "program": "dft", "energy_above_hull_meV_per_atom": 0, "magnetic_order": "none"}, "run_times": {"this_property": ["The learned potential PET-OMat, first guess at the structure, which DFT may not use (16 atoms): 14 s on 4 vCPUs (Intel Xeon).", "The learned potential PET-OMat, screening and relaxations of candidate slabs, 3 runs (at most 128 atoms): from 86 s (1 face) to 7.8 min (13 faces) on 16 vCPUs, summing to 11 min.", "r²SCAN relaxation in a fixed cell (32 atoms, 12 k-points, cell with vacuum, 4 steps): 33 s on 4 vCPUs (AMD EPYC).", "r²SCAN relaxation in a fixed cell, 4 runs (cell with vacuum): from 11 s (32 atoms, 9 k-points, 5 steps) to 38 s (80 atoms, 8 k-points, 5 steps) on 16 vCPUs (AMD EPYC), summing to 82 s.", "r²SCAN relaxation in a fixed cell (48 atoms, 8 k-points, cell with vacuum, 5 steps): 4 s on one H100 GPU.", "r²SCAN single point, 8 runs: from 8 s (16 atoms, 80 k-points) to 50 s (32 atoms, 16 k-points, cell with vacuum) on 4 vCPUs, summing to 3.0 min.", "r²SCAN single point, 5 runs (cell with vacuum): from 20 s (48 atoms, 12 k-points) to 36 s (80 atoms, 12 k-points) on 16 vCPUs, summing to 2.0 min.", "r²SCAN single point with band energies, 3 runs (bands at 22 k-points, cell with vacuum): from 28 s (48 atoms, 16 k-points) to 82 s (80 atoms, 12 k-points) on 16 vCPUs (AMD EPYC), summing to 2.5 min.", "r²SCAN single point with band energies, 2 runs (16 atoms, bands at 1 k-point): 6 s (32 k-points) and 7 s (54 k-points) on 4 vCPUs (AMD EPYC).", "HSE06 single point with band energies (16 atoms, 54 k-points, bands at 7 k-points): 31 s on 16 vCPUs (AMD EPYC 9R45).", "HSE06 single point, 3 runs (6 k-points, cell with vacuum): from 2.8 min (32 atoms) to 10 min (48 atoms) on 16 vCPUs, summing to 17 min.", "Together these used 9.5 vCPU-hours and 4 s of an H100.", "These runs were for 3 cuts of its faces together."]}}